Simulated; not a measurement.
{"film": "amorphous In–Ga–Zn oxide (In:Ga:Zn = 4:2:3)", "defect": "two H in an oxygen vacancy", "series": "Pairs of H in oxygen vacancies in amorphous In–Ga–Zn oxide (In:Ga:Zn = 4:2:3), from site to site", "method": "Plane-wave PAW DFT in our DFT code, at the one k-point (¼, ¼, ¼) and at the film's own fixed lattice. r²SCAN found the structures, with the middle of a smooth cutoff at 330 eV in the searches and then at 540 eV. HSE06, DD-PBE0 and HISS are single points at those structures, at 510 eV. DD-PBE0 has 1/ε∞ = 0.267 of exact exchange, by the film's calculated ε∞, and HISS is a double range-separated hybrid. An even number of electrons was relaxed without spin, and then tested for a lower magnetic state in r²SCAN, but in the hybrids only at saddles with a narrow gap. \"HSE06, relaxed\" is no single point, but has each structure converged again in HSE06. At each charge DFT relaxed starting structures about the site, and for a full shell that stayed there a learned potential proposed more. The lowest form at the site was taken, which needn't be the lowest in the cell. Where hops were searched, it then settled, step by step, into any lower minimum that it reaches with its electrons kept, either over less than 0.2 eV or, if that minimum is no hop away, by a way no higher than its lowest hop. Values are for the settled form unless they say otherwise. At charge 0 only forms with both H on metals were searched, and others may lie lower. At +2, which was searched less widely, the pair is H₂, or one H on metal with a hydroxyl near it. A formation energy has the Fermi level at the conduction edge, counts O from ½O₂ and H from ½H₂ at rest, and has Kumagai and Oba's correction for a charge's images. A level (q/q′) is the Fermi level at which those charges tie. Levels are counted from the same method's conduction edge in the perfect cell, with its atoms at rest, so a negative one is in the gap and a positive one in the band. That edge is at Γ, from a 2×2×2 mesh. Electrons that spread over more than a quarter of the atoms are the band's, and give no value. Atoms' shares and charges, lengths and harmonic wavenumbers are r²SCAN's. A free energy adds the ideal gas and three modes for each atom that comes or goes, and no other change in the film's vibrations or edges. To see whether the glass itself had relaxed, each full shell's form was undone, with any missing O put back in the best of up to 25 holes. A form one hop away wasn't, and may include such a gain. It's the end of one of the lowest few hops, and others may end lower. In, Ga and Zn count as bonded to O within 2.65, 2.35 and 2.5 Å, and to H within 2.45, 2.2 and 2.25. A bond to O is broken or made if it passes that by 0.15 Å on both sides. Coordinates are in Å from the O, the vacant site, the H or the middle of two H.", "film's_making": "The film is modelled by 6 cubic, periodic and stoichiometric cells of 168 atoms, with no surface and no hydrogen of their own. A learned potential cooled each from a melt, at 10 K/ps from 1,900 to 700 K, at no pressure. 2 more of this film's cells were dropped for beginning to crystallise. r²SCAN relaxed the cells to zero pressure, though a cube keeps a shear stress of about 1 GPa, and aged them: it put a vacancy (neutral, and +2) or a proton at each O, or a hydride beside each metal atom, relaxed, undid that and relaxed again, and kept any form that was over 0.04 eV lower with no O–O or metal–metal bond. A wider search can still find lower ones. A sputtered or ALD film isn't made so, and its structure may differ.", "known_errors": "At 34 sites r²SCAN's search was repeated with twice the effort and another seed. Of their 60 forms, 49 kept their energy within 0.05 eV. Seven came out lower, by up to 0.4 eV (about 30% of r²SCAN's gap), and four higher, by up to 0.75. Forms in five compositions were relaxed again in cells eight times as large, in r²SCAN at the lower cutoff and with no new search. Some bare vacancies then gave their electrons to the band, and fell by 0.4 to 1.5 eV (30% of r²SCAN's gap or more), so the small cell can hold forms that a film wouldn't. They were all three neutral ones whose filled level lay within 0.3 eV of the conduction edge, three of 13 from there to 0.7, and seven of nine at +1 within 0.6, but none of 13 deeper forms. With electrons kept at the defect, 39 levels moved by 0.05 eV (root mean square; 4% of that gap), and 81 formation energies by 0.06, but 20 others, in which more than five atoms move over 0.5 Å, by 0.18 (15%). At the same structures, 16 r²SCAN levels differed in VASP by 0.04 eV, and 40 formation energies by 0.07 (root mean squares; 3 and 5% of the gap). From each method's conduction edge, 29 levels lay on average 0.57 eV higher in r²SCAN than in the RPA with G₀W₀'s edge, and 0.40 higher in HSE06 (19 and 14% of G₀W₀'s gap). DD-PBE0's and HISS's differed from the RPA's by 2 and 5% of it (root mean squares), though their gaps are 17% wider.", "lab_check": "We found no measured thermodynamic level or formation energy of this defect in an amorphous film, so those and their trends with composition are unchecked. HSE06's gap of amorphous InGaZnO₄ is 21% under measured ones, and DD-PBE0's and HISS's are 8 to 9% over.", "cell": {"atoms": "In32 Ga16 Zn24 O96", "side_Å": 12.96, "film's_density_g/cm³": 6.04}, "site": "cell 4, site 127 (In3Zn), an O that was chosen at random, apart from its cell's others", "that_O_in_the_perfect_film": {"its_metals_(and_how_many_O_each_has)": "Zn at 2.08 Å (5 O), In at 2.11 Å (6 O), In at 2.18 Å (6 O), In at 2.21 Å (6 O)", "Bader_charge_e": -1.29, "electron's_potential_energy_over_the_mean_at_O_eV": 0.21, "atoms_within_3.5_Å_xyz": "O 0.00 0.00 0.00; Zn -1.98 0.62 -0.04; In 1.98 0.72 0.01; In -0.11 -0.78 2.03; In 0.55 -1.87 -1.04; O -2.18 -1.07 1.15; O -0.15 -2.67 0.90; O 1.33 1.59 -2.01; O 2.53 -1.31 -0.54; O 2.05 -0.53 1.98; O -0.08 1.41 2.71; O -1.98 1.70 -1.67; Zn -0.33 2.70 -1.64; O -0.13 -1.19 -2.95; Ga 0.50 2.84 1.69; O 2.14 2.41 1.12; Ga -2.07 -2.79 0.37; O -2.59 1.80 1.52"}, "cell's_gap_eV": {"r²SCAN": 1.03, "HSE06": 2.09, "DD-PBE0": 2.94, "HISS": 3.02, "HSE06, relaxed": 2.14}, "calculated_static_permittivity_in_the_correction": 13.1, "charges": [{"charge": "+2", "starting_structures": "31, of which 1 went to another place or bonding", "hydrogen_is": "one H on metal and a hydroxyl", "hydrogen": [{"nearest_O_Å": 2.642, "its_metals": "In at 1.94 Å (5 O), In at 2.09 Å (5 O)", "other_H_Å": 4.575, "Bader_charge_e": -0.48}, {"nearest_O_Å": 0.97, "next_O_Å": 1.98, "between_those_O_Å": 2.9, "nearest_O's_metals": "Zn at 1.96 Å (3 O), In at 2.08 Å (6 O)", "other_H_Å": 4.575, "Bader_charge_e": 0.58}], "from_the_chosen_site_Å": 2.1, "film's_change": {"furthest_move": "Zn by 1.09 Å", "move_over_0.5_Å": "1 Zn, 2 O and 1 In", "bonds_broken": "3 In–O and 1 Zn–O", "bonds_made": "1 In–O and 1 Ga–O"}, "H's_wavenumbers_cm⁻¹": [3615, 1184, 988, 821, 734, 547], "formation_energy_eV": {"r²SCAN": 2.0, "HSE06": 2.07, "DD-PBE0": 2.81, "HISS": 2.9, "HSE06, relaxed": 2.12}, "of_which_the_images'_correction_in_r²SCAN_eV": 0.4, "to_add_for_a_free_energy_eV": {"for its O, against 0.2 bar of O₂": {"100 °C": -0.39}, "for its H, against 0.05 bar of H₂": {"100 °C": 0.72}, "note": "Those two gases can't be in equilibrium together. In H₂, water sets a far lower potential for O, which wasn't calculated."}}, {"charge": "+1", "starting_structures": "2, of which 2 gave electrons to the conduction band", "no_form": "r²SCAN found none here, and the hybrids weren't tried."}, {"charge": "0", "starting_structures": "39", "hydrogen_is": "two H on metals", "hydrogen": [{"nearest_O_Å": 2.432, "its_metals": "In at 1.84 Å (5 O), Ga at 1.87 Å (4 O)", "other_H_Å": 2.156, "Bader_charge_e": -0.47}, {"nearest_O_Å": 2.521, "its_metals": "In at 1.81 Å (5 O), Zn at 1.99 Å (4 O)", "other_H_Å": 2.156, "Bader_charge_e": -0.44}], "from_the_chosen_site_Å": 0.44, "film's_change": {"furthest_move": "O by 0.47 Å", "bonds_broken": "1 In–O", "bonds_made": "1 In–O"}, "atoms_within_3.5_Å_xyz": "H 0.38 0.85 0.55; H -0.38 -0.85 -0.55; Zn -1.95 0.20 0.08; In 2.13 0.37 0.26; O 1.39 1.07 -1.87; In 0.64 -2.26 -1.03; Zn -0.22 2.27 -1.48; O -1.88 1.27 -1.53; O -2.00 -1.39 1.31; In -0.03 -1.32 2.45; Ga 0.60 2.22 1.79; O 2.55 -1.64 -0.39; O 0.00 0.84 2.95; O 2.06 -0.95 2.11; O -0.03 -3.00 1.08; O -2.39 1.43 1.65; O -0.18 3.25 0.39", "H's_wavenumbers_cm⁻¹": [1510, 1386, 1105, 800, 772, 547], "formation_energy_eV": {"r²SCAN": 4.4, "HSE06": 4.33, "DD-PBE0": 4.36, "HISS": 4.72, "HSE06, relaxed": 4.32}, "to_add_for_a_free_energy_eV": {"for its O, against 0.2 bar of O₂": {"100 °C": -0.39}, "for its H, against 0.05 bar of H₂": {"100 °C": 0.61, "250 °C": 0.85}, "note": "Those two gases can't be in equilibrium together. In H₂, water sets a far lower potential for O, which wasn't calculated."}}], "level_(+2/0)_from_the_conduction_edge_eV": {"r²SCAN": 1.2, "HSE06": 1.13, "DD-PBE0": 0.77, "HISS": 0.91, "HSE06, relaxed": 1.1}, "stable_charge_at_the_conduction_edge,_before_any_hop": {"r²SCAN": "+2", "HSE06": "+2", "DD-PBE0": "+2", "HISS": "+2", "HSE06, relaxed": "+2"}, "those_methods_agree_on_it": true, "formation_energy_of_this_site's_vacancy_with_no_H,_before_any_settling_elsewhere,_by_charge_eV": {"+2": {"r²SCAN": 3.28, "HSE06": 3.45, "DD-PBE0": 4.23, "HISS": 4.5, "HSE06, relaxed": 3.5}, "0": {"r²SCAN": 3.78, "HSE06": 3.6, "DD-PBE0": 3.68, "HISS": 4.14, "HSE06, relaxed": 3.57}}, "energy_of_filling_it_from_H₂,_for_each_H,_with_electrons_at_the_conduction_edge_eV": {"from charge 0 to 0": {"r²SCAN": 0.31, "HSE06": 0.36, "DD-PBE0": 0.34, "HISS": 0.29, "HSE06, relaxed": 0.37}, "from charge +2 to 0": {"r²SCAN": 0.56, "HSE06": 0.44, "DD-PBE0": 0.06, "HISS": 0.11, "HSE06, relaxed": 0.41}}, "note_on_the_runs": "A run of rough relaxations has up to four, with the time of all and the steps of the longest.", "run_times": ["rough r²SCAN relaxations of a search, in our DFT code, 29 runs (168 to 169 atoms): 62 to 869 s each on 8 vCPUs (AMD EPYC, Intel Xeon).", "relaxations with a learned potential, and not DFT, 2 runs (169 atoms): 6 s each on one shared H100.", "r²SCAN relaxation and single point, in our DFT code, 2 runs (169 atoms): 259 to 271 s each on 8 vCPUs (AMD EPYC).", "single points in HSE06, DD-PBE0, HISS, with the search for lower states, in our DFT code, 3 runs (168 to 169 atoms): 37 to 44 s each on one H200.", "HSE06 relaxation and single point, in our DFT code, 3 runs (168 to 169 atoms): 27 to 28 s each on one H200.", "r²SCAN force constants by finite differences, in our DFT code, 3 runs (168 to 169 atoms): 205 to 704 s each on 8 vCPUs (AMD EPYC).", "the molecule O₂ in each method, in our DFT code (2 atoms): 291 s on 8 vCPUs (AMD EPYC).", "the molecule H₂ in each method, in our DFT code (2 atoms): 179 s on 8 vCPUs (AMD EPYC).", "r²SCAN relaxation and single point, in our DFT code (168 atoms): 13 s on one H200.", "single points in r²SCAN, HSE06, DD-PBE0, HISS, with the search for lower states, in our DFT code (168 atoms): 120 s on one H200.", "single points in HSE06, with the search for lower states, in our DFT code (168 atoms): 39 s on one H200."]}